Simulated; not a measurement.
{"formula": "Mn4GaSe8", "space_group": "F-43m", "property": "electric field gradients and quadrupole couplings", "method": {"name": "r²SCAN", "program": "dft", "known_error": "In our tests on 74 crystals, none a known magnet or with a U, 83 quadrupole couplings lay typically 10% from the measured ones, but small ones can be far off, and in four salts with nearly degenerate d orbitals Fe's Mössbauer splittings were mostly 1.6 to 3 times too large."}, "notes": ["The gradients are for atoms at rest. Vzz is the tensor's principal value of largest size. A coupling is the size of eQVzz/h, for the isotope's tabulated quadrupole moment Q (Stone, IAEA, INDC(NDS)-0833, 2021). A site's number counts its element's sites in the structure's order.", "The gradients are those of the magnetic state, whose order, uneven filling of the orbitals or slight distortion can give a site a gradient or an asymmetry that the structure's symmetry forbids. Where it makes a site's atoms differ, the largest is given. An NQR line leaves out the hyperfine field of that order, which would split it.", "The remaining notes are on the crystal's structure and ground state.", "Without a U, r²SCAN can turn an insulating sulfide or selenide with moments into a metal, as r²SCAN did GaV₄S₈ in our tests, though most such metals had no gap in HSE06 either.", "r²SCAN can give a metal moments that are too large, or that the real one lacks, and can choose the wrong order."], "caution": "Some of these results are doubtful; see the notes after them.", "structure": {"cell": {"a": 10.479}, "sites": [["Mn", "16e", 0.3834, 0.3834, 0.3834], ["Ga", "4a", 0, 0, 0], ["Se", "16e", 0.134, 0.134, 0.134], ["Se", "16e", 0.622, 0.622, 0.622]], "relaxed_in": "r²SCAN", "starting_structure": "a guess, made by putting other elements into another crystal's structure, and relaxing or resizing it with learned potentials"}, "values": {"sites": {"Mn": {"Vzz_1e21_V_per_m2": 0.25, "asymmetry": 0.0, "Vzz_axis": "along ⟨111⟩", "isotope": "55Mn", "quadrupole_coupling_size_MHz": 2.01, "highest_NQR_line_MHz": 0.602}, "Ga": {"Vzz_1e21_V_per_m2": 0.0}, "Se1": {"Vzz_1e21_V_per_m2": 12.8, "asymmetry": 0.0}, "Se2": {"Vzz_1e21_V_per_m2": 3.92, "asymmetry": 0.0}}}, "ground_state": {"method": "r²SCAN", "program": "dft", "energy_above_hull_meV_per_atom": 24, "magnetic_order": "ferromagnetic"}, "notes_on_the_results": {"notes": ["At Mn, a coarser mesh of k-points changes the gradient by 8%.", "Among the atoms of Mn, Vzz lies along 4 different directions.", "By Löwdin's projections, Mn's d orbitals hold 5.37 electrons, and dxy + dx²−y² − (dxz + dyz)/2 − dz² is 0.00, with z along the axis of Vzz. These counts move charge from anions to cations, so they compare only between sites with like neighbours, and to about 0.03 electron. A positive imbalance makes Vzz more positive, but uneven p orbitals, which aren't counted, often outweigh it.", "At Se1 and Se2, a coarser mesh of k-points may change the gradient by up to a quarter, or by 0.04 × 10²¹ V/m² where it is small.", "The remaining notes are on the crystal's structure and ground state.", "The Mn ions lie on a symmetry axis and, by a rough count from the net moment, may have their d level partly filled, and no run started from a Jahn–Teller distortion that alternates from ion to ion. So r²SCAN could have missed a gap that needs such a distortion, or an order of the orbitals or charges."]}, "run_times": {"this_property": ["r²SCAN single point with electric field gradients (13 atoms, 9×9×9 k-mesh, spin-polarised): 45 s on 16 vCPUs (AMD EPYC).", "r²SCAN single point with electric field gradients (13 atoms, 7×7×7 k-mesh, spin-polarised): 82 s on 4 vCPUs (AMD EPYC).", "r²SCAN single point (13 atoms, 7×7×7 k-mesh, spin-polarised): 2.0 min on 4 vCPUs (AMD EPYC).", "Together these used 26 vCPU-minutes."]}}